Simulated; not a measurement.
{"formula": "Ba4AlP4", "space_group": "P4_2/nmc", "property": "Bader charges", "method": {"name": "r²SCAN+rVV10, with Bader's analysis of the density", "program": "our DFT code", "known_error": "In our tests on over 100 crystals, our DFT code's and VASP's mean charges of an element differed by 0.01 e in the median, and by about 0.3 e at most, in perchlorates, where our DFT code's match a calculation with all the electrons."}, "notes": ["A Bader charge is not an oxidation state: in a salt it's usually smaller, and in an alloy it also counts how the atoms share the space.", "Our own script averages the atoms' charges, and gives any maximum of the density on a bond between two like atoms of a non-metal or metalloid to those atoms.", "Electrons between the atoms, as in an electride, count as an atom's unless the density has a maximum there."], "caution": "The crystal's structure or ground state is in some doubt; see the notes after the results.", "structure": {"origin_choice": 2, "cell": {"a": 9.174, "c": 6.706}, "sites": [["Ba", "8g", 0.25, 0.02, 0.5676], ["Al", "2a", 0.75, 0.25, 0.75], ["P", "8g", 0.25, 0.5287, 0.0561]], "relaxed_in": "r²SCAN+rVV10", "starting_structure": "a calculated one from the Alexandria database"}, "values": {"mean_charges_e": {"Ba": 1.33, "Al": 2.05, "P": -1.85}, "mean_basin_volumes_Å3": {"Ba": 29.2, "Al": 6.4, "P": 39.8}}, "ground_state": {"method": "r²SCAN+rVV10", "program": "our DFT code", "energy_above_hull_meV_per_atom": 94, "magnetic_order": "ferromagnetic", "kind_of_order_is_decided_in_this_method": false}, "notes_on_the_results": {"notes": ["The remaining notes are on the crystal's structure and ground state.", "The magnetic order is undecided, since the lowest states are too close to rank with confidence. DFT often gives a metal weak moments that the real one lacks, so this one's may not be real."]}, "run_times": {"this_property": ["Our DFT code, r²SCAN+rVV10 single point with Bader charges (18 atoms, 160 k-points, spin-polarised): 67 s on 16 vCPUs (AMD EPYC)."]}}